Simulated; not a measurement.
{"formula": "Sn2P2O7", "space_group": "P2_1/c", "property": "band gap under pressure", "method": {"name": "r²SCAN, from cells of slightly less and more volume with the shape and atoms relaxed, at 0 K", "program": "dft", "known_error": "In our tests of r²SCAN on nine mostly stiff crystals without moments, the gap's dE/d ln V was on average 1.0 eV from the measured one and its dE/dP 7 meV per GPa, though a soft crystal's error per GPa can be many times that."}, "notes": ["The slopes leave out spin–orbit coupling, which can change them.", "The remaining notes are on the crystal's structure and ground state.", "The gap in r²SCAN is typically 20 to 30% too narrow, by our tests."], "caution": "The crystal's structure or ground state is in some doubt; see the notes after the results.", "structure": {"cell": {"a": 5.227, "b": 9.661, "c": 7.443, "beta": 115.21}, "sites": [["Sn", "4e", 0.3535, 0.1178, 0.6408], ["P", "4e", 0.116, 0.6079, 0.3917], ["O", "2a", 0, 0, 0], ["O", "4e", 0.0846, 0.2302, 0.171], ["O", "4e", 0.1033, 0.5367, 0.2047], ["O", "4e", 0.4147, 0.6454, 0.5359]], "relaxed_in": "r²SCAN", "starting_structure": "a calculated one from the Materials Project"}, "values": {"gap_slope_with_pressure_meV_per_GPa": -207, "gap_slope_with_log_volume_eV": 4.56, "least_direct_gap_slope_with_log_volume_eV": 4.94, "hydrostatic_bulk_modulus_GPa": 22.0}, "ground_state": {"method": "r²SCAN", "program": "dft", "energy_above_hull_meV_per_atom": 16, "band_gap_eV": 3.81, "band_gap_with_spin_orbit_eV": 3.79, "magnetic_order": "none"}, "notes_on_the_results": {"notes": ["With 2% less and more volume (steps of 0.02 in ln V), and the shape and atoms relaxed, the pressure changes by +0.48 and −0.40 GPa, which is a bulk modulus of 22.0 GPa. Each 1% of volume changes a by 0.53%, b by 0.03% and c by 0.60%, and the angles too.", "The r²SCAN gap changes by −93 meV when squeezed and by +89 meV when stretched, so dE/d ln V is 4.56 eV and dE/dP is −206.8 meV per GPa.", "The least direct gap changes by −101 meV when squeezed and by +97 meV when stretched, so its dE/d ln V is 4.94 eV and its dE/dP is −224.4 meV per GPa.", "The remaining notes are on the crystal's structure and ground state.", "The crystal lies 16 meV per atom above another structure of this formula, a measured one (COD 4000542) in space group P-1."]}, "run_times": {"this_property": ["r²SCAN relaxation in a fixed cell, 9 runs (22 atoms, 120 k-points): from 17 s (3 steps) to 35 s (6 steps) on 16 vCPUs (AMD EPYC), summing to 3.8 min.", "r²SCAN single point with band energies, 3 runs (22 atoms, 36 k-points): from 8 s (bands at 52 k-points) to 13 s (bands at 72 k-points) on 16 vCPUs (AMD EPYC), summing to 29 s.", "Together these used 69 vCPU-minutes."]}}